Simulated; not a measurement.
{"material": "amorphous SiO₂/largely crystalline HfO₂ with an oxide layer of 75% Ba and 25% La", "family": "dipole layers between amorphous silica and largely crystalline hafnia", "design": {"dopant": "Ba", "codopant": "La", "share": 25}, "added_cations_1e14_per_cm2": {"Ba": 5.44, "La": 1.81}, "method": "Learned potentials made this structure. NEP89 quenched the two films, and PET-MAD relaxed them, and then, with every mass set to 25 u, melted the middle of the stack at 5000 K, held it at 3200 K for 4.5 ps, cooled it to 1400 K in 9 ps and then to 100 K, and relaxed it. r²SCAN at 500 eV (PAW, Γ point, dipole correction) then relaxed it for up to 12 steps, towards 0.12 eV/Å. Atoms tagged 0 stayed where the potentials put them, and those tagged 2 moved as one body. The undoped stacks' and crystalline oxides' values were calculated beforehand in the DFT code, with the same PAW files. A threshold shift is the vacuum step of a blank, which is the same stack with a layer of HfO₂, less this stack's.", "check_against_measurements": "This method missed its check: for six elements, differences between mean shifts were 0.32 V off, where 0.25 was allowed and predicting no change gives 0.44. That supports a large change's direction, and not its size. The other quantities are unchecked. No measured shift was compared for Ba.", "limits": "There is no silicon channel, gate metal or fixed charge, and the layer was put at the interface by hand. The potentials have no explicit long-range electrostatics. PET-MAD's energies favour large dipoles more than r²SCAN's do, so it probably exaggerates differences between layers. The slab's free faces can set its gap. The melt's height is fixed by an assumed volume for each oxide, which the added thickness mostly repeats.", "note": "This is one small glass. Its step scatters from glass to glass by 0.6 to 1.2 V, depending on the layer, so only the mean of many is a prediction. A state's shares are as the DFT code divides it among the atoms, and another division would give other shares.", "zero_of_the_shifts": "The blank only adds HfO₂ to HfO₂, which should shift nothing, yet its vacuum step lies 0.26 ± 0.05 V from that of the stack with no layer, for an unknown cause. So the zero of these shifts is unsure by about that much, and those from the blank were mostly more negative than the measured ones.", "threshold_shift_of_all_cells_V": {"mean": -1.266, "standard_error": 0.076, "cells": 128, "mean_from_the_stack_with_no_layer": -1.001}, "r2SCAN": {"vacuum_step_hafnia_less_silica_eV": 0.827, "slab_gap_eV": 3.358, "highest_filled_state_shares": {"O": 0.96, "Si": 0.0, "Hf": 0.04, "Ba": 0.0, "La": 0.0}, "lowest_empty_state_shares": {"O": 0.68, "Si": 0.29, "Hf": 0.0, "Ba": 0.02, "La": 0.0}, "threshold_shift_V": -2.347, "largest_force_left_eV_per_angstrom": 0.113, "dopants": {"Ba": {"effective_coordination_number": 5.65, "oxygen_bond_angstrom": 2.699, "share_of_its_oxygens_on_Si": 0.21, "share_of_its_oxygens_on_Hf": 0.79}, "La": {"effective_coordination_number": 6.04, "oxygen_bond_angstrom": 2.467, "share_of_its_oxygens_on_Si": 0.08, "share_of_its_oxygens_on_Hf": 1.0}}, "Si_O_Si_bridges": 46, "oxygens_on_one_Si": 4, "O_O_bonds": 0}, "structure_from_the_learned_potentials": {"cell_angstrom": [10.5, 10.5, 30.0], "elements": "O Si O Si O O O Si O O Si Si O O Si Si O Si O Si O O O O O O Si O O Si Si O Si O O O O O O O O O Si O Si Si Si Si O O O O O O O O Si Si O O O O Si Si O O Si O O O O Si O O Hf O Hf O O O O O O O Hf Hf O Hf O O O O O O O O O O O Hf O Hf O O O Hf Hf O Hf O Hf O O O O Hf O O O O O Hf Hf Hf O Hf O Hf O O O O O Hf Hf O Hf Hf Hf O Hf O Hf O O Ba O Ba O O O O La O Ba O Ba Ba O La Ba", "tags": "10011010111001110001011000111001110010000001100101111000100010110011111012112111111111122212211122222221211122212221212122211111222121122221112211111111111111111", "positions_angstrom": [[6.08, 1.134, 12.41], [8.084, 5.656, 6.738], [2.458, 1.23, 7.935], [0.494, 1.696, 12.17], [4.038, 6.006, 10.03], [4.621, 7.228, 5.643], [2.53, 3.089, 9.97], [8.967, 0.831, 7.323], [4.0, 7.025, 12.426], [5.618, 8.025, 10.599], [2.916, 3.333, 11.506], [7.81, 8.662, 6.94], [7.625, 8.585, 8.573], [8.422, 7.12, 10.588], [3.094, 6.274, 11.305], [6.505, 9.079, 9.686], [8.011, 5.58, 8.367], [2.859, 3.557, 5.905], [8.404, 7.239, 6.411], [8.116, 6.741, 13.544], [5.014, 1.647, 7.381], [8.826, 8.07, 12.889], [9.76, 2.832, 12.246], [6.356, 9.006, 6.308], [0.539, 3.223, 8.103], [4.599, 8.04, 8.107], [5.945, 2.428, 11.482], [9.141, 4.628, 10.497], [6.513, 6.948, 13.062], [5.016, 5.669, 6.057], [3.93, 6.607, 8.533], [7.469, 9.562, 10.932], [1.232, 7.397, 9.34], [2.64, 4.88, 11.976], [9.648, 1.973, 6.374], [4.716, 5.544, 7.635], [0.739, 1.008, 10.668], [10.43, 6.488, 9.091], [6.643, 5.344, 5.973], [5.637, 10.237, 8.896], [2.336, 6.854, 8.291], [2.965, 3.714, 7.517], [6.07, 1.26, 8.528], [7.164, 3.44, 11.861], [5.413, 7.86, 12.225], [10.417, 3.417, 6.584], [4.815, 8.59, 6.577], [8.672, 8.539, 11.349], [9.85, 0.458, 8.617], [9.959, 9.382, 10.997], [6.699, 10.36, 14.708], [1.929, 2.471, 12.43], [1.814, 7.158, 10.866], [3.967, 4.629, 5.31], [7.546, 1.38, 7.881], [0.984, 8.976, 9.182], [5.539, 0.179, 13.657], [3.644, 0.997, 6.792], [3.87, 9.921, 6.362], [9.304, 4.615, 6.354], [4.5, 3.136, 11.814], [1.226, 3.705, 5.602], [8.986, 5.961, 9.603], [8.686, 4.023, 11.923], [8.76, 9.914, 6.535], [3.258, 1.998, 5.546], [0.155, 10.244, 9.815], [5.083, 9.272, 12.884], [5.99, 2.138, 9.887], [8.402, 6.888, 15.126], [8.62, 5.266, 13.007], [2.073, 2.758, 8.469], [1.086, 7.91, 18.001], [3.166, 9.043, 22.868], [10.392, 7.334, 16.416], [6.487, 3.052, 18.8], [1.414, 7.929, 23.153], [1.54, 7.738, 20.965], [10.048, 3.032, 19.166], [8.553, 8.048, 20.7], [8.396, 0.599, 20.442], [7.711, 10.082, 17.296], [9.014, 7.626, 17.956], [3.642, 2.728, 18.386], [2.988, 2.599, 20.272], [3.289, 6.305, 20.562], [4.832, 2.388, 21.047], [10.164, 0.016, 24.256], [8.413, 4.113, 24.682], [4.912, 4.113, 24.69], [2.982, 9.68, 17.2], [8.416, 1.307, 24.631], [1.416, 9.367, 24.68], [4.904, 7.618, 21.14], [6.372, 5.938, 18.09], [3.527, 7.384, 18.961], [10.163, 9.043, 22.867], [8.413, 9.365, 24.682], [4.913, 6.556, 24.632], [3.165, 5.263, 24.258], [10.161, 1.266, 22.671], [3.166, 0.012, 24.259], [1.411, 6.557, 24.625], [0.028, 5.331, 16.573], [1.41, 1.309, 24.629], [10.284, 1.34, 20.356], [10.392, 7.676, 19.71], [0.204, 5.722, 19.504], [6.664, 0.014, 24.258], [3.166, 3.793, 22.867], [8.412, 2.678, 23.156], [8.554, 2.838, 21.138], [6.66, 3.794, 22.869], [3.166, 1.266, 22.676], [4.914, 9.364, 24.685], [3.049, 7.501, 17.033], [6.658, 6.517, 22.676], [6.131, 0.331, 19.447], [6.661, 9.045, 22.866], [1.104, 2.808, 21.153], [10.164, 6.515, 22.672], [8.412, 7.928, 23.156], [6.662, 5.262, 24.26], [1.111, 10.315, 17.647], [5.029, 5.246, 20.156], [7.905, 9.602, 19.203], [8.132, 5.311, 20.262], [6.74, 1.941, 20.397], [1.417, 4.115, 24.682], [3.165, 6.516, 22.675], [4.917, 1.307, 24.634], [0.137, 9.44, 16.054], [8.415, 6.554, 24.626], [4.958, 4.412, 18.124], [6.561, 6.605, 20.153], [10.165, 3.791, 22.867], [4.914, 7.926, 23.157], [1.416, 2.677, 23.155], [10.165, 5.263, 24.255], [1.744, 7.301, 15.482], [9.807, 4.443, 20.712], [1.808, 0.96, 19.597], [4.913, 2.676, 23.159], [6.662, 1.268, 22.674], [4.232, 0.754, 14.367], [9.075, 0.689, 15.238], [0.754, 1.59, 16.902], [4.288, 5.172, 14.696], [10.224, 9.947, 19.212], [3.319, 5.334, 17.122], [5.628, 3.834, 16.332], [0.287, 0.621, 13.302], [1.356, 3.902, 17.69], [4.66, 7.554, 15.86], [2.246, 9.614, 14.183], [6.399, 8.285, 19.023], [5.263, 1.134, 16.864], [8.254, 4.457, 17.461], [2.551, 4.524, 19.921], [6.759, 7.99, 16.667], [3.942, 9.695, 20.065]]}, "structure_after_r2SCAN": {"cell_angstrom": [10.5, 10.5, 30.0], "elements": "O Si O Si O O O Si O O Si Si O O Si Si O Si O Si O O O O O O Si O O Si Si O Si O O O O O O O O O Si O Si Si Si Si O O O O O O O O Si Si O O O O Si Si O O Si O O O O Si O O Hf O Hf O O O O O O O Hf Hf O Hf O O O O O O O O O O O Hf O Hf O O O Hf Hf O Hf O Hf O O O O Hf O O O O O Hf Hf Hf O Hf O Hf O O O O O Hf Hf O Hf Hf Hf O Hf O Hf O O Ba O Ba O O O O La O Ba O Ba Ba O La Ba", "tags": "10011010111001110001011000111001110010000001100101111000100010110011111012112111111111122212211122222221211122212221212122211111222121122221112211111111111111111", "positions_angstrom": [[6.04, 1.122, 12.41], [8.084, 5.656, 6.738], [2.458, 1.23, 7.935], [0.436, 1.676, 12.179], [4.008, 5.963, 10.008], [4.621, 7.228, 5.643], [2.516, 3.05, 9.967], [8.967, 0.831, 7.323], [3.97, 6.966, 12.389], [5.59, 7.984, 10.531], [2.876, 3.29, 11.513], [7.81, 8.662, 6.94], [7.625, 8.585, 8.573], [8.397, 7.11, 10.564], [3.06, 6.23, 11.283], [6.49, 9.065, 9.683], [8.011, 5.58, 8.367], [2.859, 3.557, 5.905], [8.404, 7.239, 6.411], [8.034, 6.716, 13.481], [5.014, 1.647, 7.381], [8.809, 8.031, 12.871], [9.728, 2.83, 12.21], [6.356, 9.006, 6.308], [0.539, 3.223, 8.103], [4.599, 8.04, 8.107], [5.912, 2.41, 11.482], [9.13, 4.606, 10.464], [6.468, 6.958, 12.965], [5.016, 5.669, 6.057], [3.93, 6.607, 8.533], [7.434, 9.54, 10.94], [1.228, 7.398, 9.339], [2.574, 4.842, 11.934], [9.648, 1.973, 6.374], [4.716, 5.544, 7.635], [0.716, 0.99, 10.674], [10.43, 6.488, 9.091], [6.643, 5.344, 5.973], [5.637, 10.237, 8.896], [2.336, 6.854, 8.291], [2.965, 3.714, 7.517], [6.07, 1.26, 8.528], [7.133, 3.427, 11.828], [5.345, 7.842, 12.161], [10.417, 3.417, 6.584], [4.815, 8.59, 6.577], [8.641, 8.519, 11.346], [9.85, 0.458, 8.617], [9.926, 9.354, 10.969], [6.522, 10.204, 14.644], [1.877, 2.441, 12.43], [1.798, 7.139, 10.854], [3.967, 4.629, 5.31], [7.546, 1.38, 7.881], [0.984, 8.976, 9.182], [5.403, 0.123, 13.592], [3.644, 0.997, 6.792], [3.87, 9.921, 6.362], [9.304, 4.615, 6.354], [4.459, 3.11, 11.795], [1.226, 3.705, 5.602], [8.986, 5.955, 9.606], [8.652, 4.009, 11.889], [8.76, 9.914, 6.535], [3.258, 1.998, 5.546], [0.14, 10.233, 9.822], [4.952, 9.272, 12.728], [5.967, 2.132, 9.879], [8.228, 6.828, 15.063], [8.573, 5.261, 12.946], [2.073, 2.758, 8.469], [0.785, 7.782, 17.904], [2.801, 8.846, 22.752], [10.124, 7.215, 16.294], [6.168, 2.908, 18.685], [1.049, 7.732, 23.037], [1.18, 7.538, 20.837], [9.694, 2.873, 19.049], [8.193, 7.895, 20.566], [8.042, 0.475, 20.368], [7.428, 10.002, 17.241], [8.706, 7.445, 17.819], [3.31, 2.625, 18.29], [2.637, 2.478, 20.164], [2.922, 6.178, 20.448], [4.474, 2.241, 20.926], [9.8, -0.181, 24.14], [8.048, 3.916, 24.566], [4.547, 3.916, 24.574], [2.665, 9.568, 17.069], [8.051, 1.11, 24.515], [1.052, 9.17, 24.564], [4.553, 7.454, 21.021], [6.051, 5.823, 17.98], [3.196, 7.284, 18.866], [9.799, 8.846, 22.751], [8.048, 9.168, 24.566], [4.549, 6.359, 24.517], [2.801, 5.066, 24.142], [9.796, 1.069, 22.556], [2.801, -0.185, 24.143], [1.046, 6.36, 24.509], [-0.238, 5.201, 16.405], [1.045, 1.112, 24.513], [9.932, 1.183, 20.249], [10.034, 7.508, 19.568], [-0.204, 5.55, 19.339], [6.3, -0.183, 24.142], [2.802, 3.596, 22.751], [8.048, 2.48, 23.04], [8.194, 2.708, 21.021], [6.295, 3.597, 22.753], [2.801, 1.069, 22.56], [4.55, 9.167, 24.57], [2.762, 7.39, 16.948], [6.294, 6.32, 22.56], [5.782, 0.204, 19.362], [6.297, 8.848, 22.75], [0.745, 2.633, 21.036], [9.799, 6.318, 22.556], [8.048, 7.732, 23.04], [6.298, 5.065, 24.144], [0.809, 10.192, 17.592], [4.668, 5.102, 20.007], [7.558, 9.485, 19.145], [7.78, 5.177, 20.163], [6.39, 1.814, 20.306], [1.052, 3.918, 24.566], [2.8, 6.319, 22.559], [4.553, 1.11, 24.519], [-0.171, 9.329, 15.976], [8.051, 6.357, 24.51], [4.662, 4.282, 18.015], [6.206, 6.47, 20.022], [9.8, 3.594, 22.751], [4.549, 7.729, 23.041], [1.051, 2.48, 23.039], [9.8, 5.066, 24.139], [1.478, 7.209, 15.366], [9.448, 4.291, 20.62], [1.473, 0.809, 19.463], [4.548, 2.479, 23.043], [6.298, 1.071, 22.559], [4.093, 0.72, 14.264], [8.867, 0.649, 15.212], [0.476, 1.448, 16.795], [4.015, 5.098, 14.653], [9.877, 9.794, 19.126], [3.029, 5.222, 17.015], [5.348, 3.71, 16.216], [0.173, 0.604, 13.288], [1.035, 3.782, 17.605], [4.373, 7.484, 15.759], [2.078, 9.564, 14.254], [6.061, 8.167, 18.892], [5.046, 1.025, 16.825], [7.979, 4.389, 17.42], [2.154, 4.4, 19.844], [6.506, 7.913, 16.564], [3.601, 9.569, 20.02]]}, "run_times": ["melt and quench of 2 cells with the learned potential PET-MAD, 64 runs (161 atoms): 2,527 to 5,559 s each on 4 vCPUs (AMD EPYC, Intel Xeon).", "r²SCAN relaxation, 128 runs (161 atoms): 138 to 1,475 s each on 16 vCPUs (AMD EPYC, Intel Xeon).", "HSE06 single point, 4 runs (161 atoms): 414 to 770 s each on 16 vCPUs (AMD EPYC, Intel Xeon)."]}